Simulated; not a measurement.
{"formula": "Mg2CoGa", "space_group": "P6_3/mmc", "property": "plasma frequency and Fermi velocity", "method": {"name": "r²SCAN", "program": "The DFT code and BoltzTraP2 26.3.1", "known_error": "In our tests on 28 metals, its plasma frequencies missed the measured ones by 13% in the median and were mostly too high, most of all in the magnets Fe and FeSn, at 1.7 and 2.6 times the measured."}, "notes": ["BoltzTraP2 interpolated the bands from 5007 irreducible k-points. The sums over the Fermi surface are at 300 K, without spin–orbit coupling, averaged over magnetic domains. The plasma frequency is Drude's, unscreened. All electrons are taken to have one mean free path λ, which isn't calculated. Correlations that make electrons heavier are left out.", "These are the figures of the magnetic order that is given, and can change much with that order.", "The remaining notes are on the crystal's structure and ground state.", "r²SCAN puts the magnetic metals Cr, Fe and Co too low in energy beside many of their compounds, so one that has been made can seem unstable, most of all where that element is among its competing phases.", "r²SCAN can give a metal moments that are too large, or that the real one lacks, and can choose the wrong order."], "caution": "The crystal's structure or ground state is in some doubt; see the notes after the results.", "values": {"plasma_frequency_eV": 2.83, "rms_fermi_velocity_1e5_m_per_s": 3.27, "resistivity_times_mean_free_path_1e-16_ohm_m2": 22.2, "lowest_plasma_frequency_eV": 1.82, "highest_plasma_frequency_eV": 3.22, "resistivity_times_mean_free_path_along_best_axis_1e-16_ohm_m2": 18.4, "resistivity_times_mean_free_path_along_worst_axis_1e-16_ohm_m2": 38.1}, "structure": {"cell": {"a": 4.207, "c": 8.705}, "sites": [["Mg", "4f", "1/3", "2/3", 0.5853], ["Co", "2c", "1/3", "2/3", 0.25], ["Ga", "2b", 0, 0, 0.25]], "relaxed_in": "r²SCAN", "starting_structure": "a calculated one from the Alexandria database"}, "ground_state": {"method": "r²SCAN", "program": "dft", "energy_above_hull_meV_per_atom": 119, "magnetic_order": "antiferromagnetic"}, "notes_on_the_results": {"notes": ["The plasma frequency is 3.22 eV in the ab plane and 1.82 along c, with a root mean square of 2.83. On their own k-mesh, these sums have 0.48 states per eV and atom at the Fermi level.", "The resistivity times λ is 18.4 × 10⁻¹⁶ Ω m² in the ab plane and 38.1 along c, with a harmonic mean of 22.2.", "The remaining notes are on the crystal's structure and ground state.", "In its magnetic order, a distortion strains the crystal by up to 1.0% and shifts atoms by up to 0.01 Å, which is averaged out in the structure that is given."]}, "run_times": {"this_property": ["r²SCAN single point with band energies, 19 runs (16 atoms, 405 k-points, spin-polarised): from 35 s (bands at 328 k-points) to 86 s (bands at 558 k-points) on 16 vCPUs (AMD EPYC), summing to 22 min.", "BoltzTraP2, band interpolation and Boltzmann transport, 4 runs (16 atoms, 20 bands): from 5 s (221 irreducible k-points) to 17 s (1,675 irreducible k-points) on 4 vCPUs (Intel Xeon), summing to 37 s.", "BoltzTraP2, band interpolation and Boltzmann transport (16 atoms, 20 bands, 5,007 irreducible k-points): 69 s on 32 vCPUs (AMD EPYC).", "Together these used 6.4 vCPU-hours."]}}